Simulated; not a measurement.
{"formula": "Zn2TeSe", "space_group": "P-4m2", "property": "Bader charges", "method": {"name": "r²SCAN+rVV10, with Bader's analysis of the density", "program": "our DFT code", "known_error": "In our tests on over 100 crystals, our DFT code's and VASP's mean charges of an element differed by 0.01 e in the median, and by about 0.3 e at most, in perchlorates, where our DFT code's match a calculation with all the electrons."}, "notes": ["A Bader charge is not an oxidation state: in a salt it's usually smaller, and in an alloy it also counts how the atoms share the space.", "Our own script averages the atoms' charges, and gives any maximum of the density on a bond between two like atoms of a non-metal or metalloid to those atoms.", "The values leave out spin–orbit coupling.", "The remaining notes are on the crystal's structure and ground state.", "The gap in r²SCAN+rVV10 is typically 20 to 30% too narrow, by our tests.", "With spin–orbit coupling a gap in r²SCAN+rVV10 is usually too narrow, so it needn't be nearer the real one than the gap without."], "caution": "The crystal's structure or ground state is in some doubt; see the notes after the results.", "values": {"mean_charges_e": {"Zn": 0.71, "Te": -0.6, "Se": -0.83}, "mean_basin_volumes_Å3": {"Zn": 15.7, "Te": 38.0, "Se": 31.5}}, "structure": {"cell": {"a": 4.152, "c": 5.847}, "sites": [["Zn", "2g", 0, 0.5, 0.2686], ["Te", "1a", 0, 0, 0], ["Se", "1c", 0.5, 0.5, 0.5]], "relaxed_in": "r²SCAN+rVV10", "starting_structure": "a calculated one from the Open Quantum Materials Database"}, "ground_state": {"method": "r²SCAN+rVV10", "program": "our DFT code", "energy_above_hull_meV_per_atom": 25, "magnetic_order": "none"}, "notes_on_the_results": {"notes": ["The remaining notes are on the crystal's structure and ground state.", "Another structure of this formula, one from Alexandria in space group I-42d, lies 11 meV per atom below the crystal."]}, "run_times": {"this_property": ["Our DFT code, r²SCAN+rVV10 single point with Bader charges (4 atoms, 392 k-points): 10 s on 4 vCPUs (AMD EPYC)."]}}